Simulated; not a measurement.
{"material": "amorphous In₈₆Zn₈Al₆ oxide", "family": "amorphous oxide semiconductors", "design": {"base": "In", "second": "Zn", "second_percent": 8, "third": "Al", "third_percent": 6, "fourth": null, "fourth_percent": 0}, "nominal_atomic_percent": {"Al": 2.44, "In": 34.96, "O": 59.35, "Zn": 3.25}, "method": "One cell of this glass, which learned potentials quenched from the melt and DFT then relaxed. One cell's values scatter about the glass's. Springs kept the hot anions from pairing. So fast a quench leaves more disorder than a real glass has, and the composition may really crystallise or unmix. VASP then calculated the cells in r²SCAN+rVV10 at one k-point, without spin. A cell counts as relaxed if no force is over 0.15 eV/Å. A learned potential proposes how the ions follow a strain or a field, and directions in which it slides are pinned. That can leave one cell's modulus a fifth too high. The moduli are Voigt's averages, an upper bound. Neighbours are counted within 1.32 times the cation's usual distance to its three nearest anions, and their means are over the cations. The mean bond length averages each kind of bond's median. The formation energy is from the elements' crystals and molecules, whose runs had their own cutoff and k-meshes, with no correction. The electrons' responses are plain r²SCAN's. ε∞ is from our DFT code, by perturbation theory on a 3×3×3 mesh, with the cells as VASP had relaxed them. The ions' part of κ is VASP's, with Born charges from a finite field at one k-point. The spectrum is VASP's, of independent electrons on a 3×3×3 mesh, with the empty bands raised by HSE06's shift. Tauc's line is fitted where α is 30,000 to 200,000 per cm, and no gap is given where it ends well below the cells' lowest transitions. The index is at 633 nm, from our DFT code's ε∞, with that spectrum's dispersion.", "check_against_measurements": {"summary": "Against measurements on dense films and bulk glasses of oxides and oxynitrides, this method's mean error, and its root-mean-square error in a change, were: density 1% low and 5% (45 cases); Young's modulus 18% low and 21% (29 cases); index 1% high and 3% (34 cases); dielectric constant κ 3% low and 37% (76 cases); Tauc gap 13% low and 23% (31 cases, and 1 with no value). Over amorphous materials of all sorts, they were 1% high and 2% for 50 bond lengths, and 1% high and 13% for 53 coordination numbers. No formation energy or thermal conductivity was compared. Those cases had ε∞ from VASP's finite field at one k-point, so the index and κ with our DFT code's ε∞ haven't been compared with measurements.", "properties": {"density": {"bar": "met", "least_change_taken_as_resolved": "12%"}, "Young's modulus": {"bar": "missed, with an error in a change of 21% (23% among films), against a bar of 11% and 64% for predicting no change", "least_change_taken_as_resolved": "26%"}, "refractive index": {"bar": "missed, with an error in a change of 4.1% among films, against a bar of 3.5% and 19% for predicting no change", "least_change_taken_as_resolved": "7%"}, "dielectric constant κ": {"bar": "missed, with an error in a change of 37% (45% among films), against a bar of 15% and 90% for predicting no change", "least_change_taken_as_resolved": "57%"}, "mean bond length": {"bar": "missed, with an error in a change of 2.7% among films, against a bar of 2% and 22% for predicting no change", "least_change_taken_as_resolved": "4%"}, "mean coordination number": {"bar": "missed, with an error in a change of 13% (15% among films), against a bar of 10% and 69% for predicting no change", "least_change_taken_as_resolved": "17%"}}}, "atoms_in_the_cell": {"Al": 3, "In": 35, "O": 60, "Zn": 3}, "density_g_per_cm3": 6.817, "youngs_modulus_gpa": 129.087, "mean_coordination": 5.61, "mean_bond_length_angstrom": 2.139, "formation_energy_ev_per_atom": -1.898, "static_dielectric_constant": 16.044, "refractive_index": 2.184, "bulk_modulus_gpa": 130.525, "shear_modulus_gpa": 48.341, "electronic_dielectric_constant": 4.481, "hse06_gap_between_levels_at_gamma_ev": 2.131, "failures": [], "structure_from_the_learned_potential": {"cubic_cell_side_angstrom": 10.885, "positions_angstrom": {"Al": [[9.031, 7.54, 9.468], [9.518, 3.244, 2.777], [0.436, 1.407, 7.329]], "In": [[0.291, 8.442, 2.627], [8.482, 1.515, 8.525], [0.432, 3.951, 5.146], [4.539, 4.655, 0.203], [3.666, 10.254, 7.85], [5.523, 0.295, 0.526], [9.268, 9.79, 6.773], [2.298, 0.775, 2.731], [9.04, 5.914, 1.702], [6.461, 7.832, 6.354], [0.987, 6.523, 10.659], [5.405, 2.948, 3.284], [9.795, 0.476, 3.835], [8.606, 10.466, 0.84], [3.249, 1.731, 5.709], [3.171, 6.371, 2.837], [1.375, 9.864, 5.444], [0.39, 9.806, 9.791], [6.85, 5.118, 8.509], [2.168, 3.954, 8.196], [7.466, 2.861, 0.476], [9.785, 4.529, 8.199], [1.11, 7.24, 7.271], [1.669, 3.824, 2.377], [4.106, 5.213, 5.744], [10.787, 2.374, 0.019], [7.601, 3.536, 5.621], [7.517, 8.94, 3.501], [5.192, 2.423, 8.302], [4.061, 8.9, 3.956], [4.194, 7.072, 8.523], [2.769, 1.41, 10.29], [9.455, 6.471, 5.271], [6.197, 7.932, 0.627], [3.193, 8.971, 0.303]], "O": [[1.764, 2.153, 1.103], [2.189, 4.908, 4.16], [5.89, 4.489, 4.69], [8.982, 1.615, 2.251], [1.451, 2.833, 6.498], [2.652, 7.444, 9.759], [5.635, 2.229, 1.369], [10.681, 0.438, 5.784], [3.489, 0.036, 1.193], [3.353, 2.413, 3.661], [4.302, 8.027, 1.906], [4.847, 0.811, 6.75], [7.593, 7.189, 4.745], [7.061, 2.988, 7.632], [1.149, 8.576, 0.724], [4.797, 4.903, 2.239], [7.457, 0.871, 10.467], [8.008, 4.124, 2.051], [3.158, 10.712, 4.483], [2.049, 0.474, 7.005], [8.292, 10.328, 4.939], [5.859, 9.351, 4.887], [3.506, 3.442, 9.728], [5.198, 9.319, 10.358], [5.451, 6.366, 10.135], [4.57, 6.837, 4.465], [10.232, 6.655, 3.278], [5.217, 8.783, 7.792], [10.562, 4.052, 1.489], [0.047, 5.561, 6.478], [1.103, 2.113, 9.093], [6.708, 9.902, 1.775], [9.904, 7.039, 0.26], [2.785, 5.868, 7.34], [8.542, 5.842, 9.369], [9.302, 4.113, 4.384], [8.006, 8.774, 10.322], [2.328, 5.437, 1.109], [4.609, 0.863, 9.48], [2.549, 8.676, 6.778], [0.745, 10.43, 3.364], [7.475, 10.857, 7.56], [8.271, 5.197, 6.745], [8.135, 8.161, 7.732], [10.715, 7.984, 8.872], [3.988, 3.435, 6.876], [2.386, 10.273, 9.604], [10.476, 0.276, 0.238], [10.267, 0.091, 8.295], [6.144, 3.749, 9.959], [6.735, 1.919, 4.607], [9.083, 3.036, 9.927], [5.548, 6.088, 7.197], [0.666, 5.035, 9.2], [7.228, 7.018, 2.149], [2.11, 8.041, 3.67], [9.322, 9.462, 2.535], [10.64, 8.35, 5.889], [9.862, 2.619, 7.274], [0.312, 2.539, 3.556]], "Zn": [[6.194, 5.998, 3.467], [6.789, 9.519, 8.867], [6.507, 0.293, 5.713]]}}, "structure_relaxed_by_dft": {"cubic_cell_side_angstrom": 10.858, "positions_angstrom": {"Al": [[9.005, 7.523, 9.441], [9.483, 3.238, 2.768], [0.442, 1.393, 7.306]], "In": [[0.286, 8.416, 2.623], [8.463, 1.504, 8.499], [0.414, 3.932, 5.149], [4.525, 4.645, 0.207], [3.667, 10.234, 7.835], [5.508, 0.297, 0.521], [9.247, 9.753, 6.756], [2.292, 0.771, 2.718], [9.019, 5.897, 1.698], [6.444, 7.807, 6.333], [0.98, 6.493, 10.647], [5.401, 2.949, 3.272], [9.772, 0.485, 3.83], [8.587, 10.457, 0.84], [3.243, 1.732, 5.687], [3.172, 6.359, 2.839], [1.386, 9.822, 5.415], [0.381, 9.782, 9.777], [6.821, 5.122, 8.492], [2.159, 3.942, 8.179], [7.443, 2.857, 0.465], [9.751, 4.513, 8.187], [1.11, 7.223, 7.258], [1.681, 3.806, 2.391], [4.079, 5.199, 5.724], [10.769, 2.404, 0.007], [7.584, 3.524, 5.614], [7.504, 8.909, 3.484], [5.189, 2.411, 8.273], [4.066, 8.889, 3.936], [4.175, 7.066, 8.489], [2.76, 1.404, 10.265], [9.431, 6.46, 5.274], [6.185, 7.913, 0.616], [3.182, 8.945, 0.298]], "O": [[1.758, 2.152, 1.101], [2.18, 4.904, 4.177], [5.873, 4.472, 4.693], [8.942, 1.611, 2.232], [1.453, 2.816, 6.478], [2.638, 7.409, 9.74], [5.606, 2.231, 1.357], [10.662, 0.427, 5.771], [3.484, 0.034, 1.192], [3.336, 2.426, 3.632], [4.296, 8.006, 1.898], [4.839, 0.813, 6.724], [7.573, 7.164, 4.726], [7.057, 2.973, 7.611], [1.145, 8.563, 0.728], [4.786, 4.891, 2.241], [7.43, 0.871, 10.426], [7.97, 4.114, 2.045], [3.164, 10.697, 4.463], [2.048, 0.462, 6.983], [8.286, 10.287, 4.922], [5.853, 9.335, 4.866], [3.486, 3.432, 9.718], [5.176, 9.294, 10.321], [5.435, 6.353, 10.101], [4.569, 6.831, 4.464], [10.198, 6.638, 3.282], [5.209, 8.765, 7.759], [10.535, 4.056, 1.494], [0.047, 5.539, 6.487], [1.099, 2.099, 9.059], [6.686, 9.882, 1.77], [9.881, 7.034, 0.268], [2.764, 5.848, 7.327], [8.513, 5.827, 9.369], [9.266, 4.106, 4.369], [7.993, 8.765, 10.294], [2.325, 5.419, 1.118], [4.598, 0.856, 9.45], [2.56, 8.644, 6.77], [0.742, 10.406, 3.346], [7.455, 10.821, 7.535], [8.245, 5.198, 6.735], [8.131, 8.115, 7.705], [10.69, 7.956, 8.848], [3.976, 3.429, 6.864], [2.375, 10.243, 9.578], [10.448, 0.306, 0.23], [10.235, 0.086, 8.275], [6.121, 3.742, 9.929], [6.743, 1.906, 4.567], [9.058, 3.041, 9.892], [5.519, 6.071, 7.17], [0.653, 4.978, 9.225], [7.216, 7.001, 2.137], [2.104, 8.026, 3.682], [9.301, 9.436, 2.518], [10.621, 8.316, 5.87], [9.836, 2.609, 7.23], [0.29, 2.52, 3.548]], "Zn": [[6.197, 5.977, 3.466], [6.761, 9.508, 8.847], [6.493, 0.293, 5.684]]}}, "run_times": ["r²SCAN response to a field in our DFT code, 4 runs (98 to 101 atoms): 28 to 33 s each on one H100."]}